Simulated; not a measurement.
{"formula": "K3Ce2YSe6", "space_group": "C2/m", "property": "magnetic ground state among collinear orders", "method": {"name": "r²SCAN+rVV10", "program": "dft", "known_error": "On compounds of Ce, Yb and the actinides in our tests, it told rightly whether a magnet has a net moment or is an antiferromagnet in 29 of 41, and gave moments to 30 of 43 that have no magnetic order. Its competing phases and elements may have used any of our builds. Put on one zero, their energies agreed within 0.13 meV per atom in nine of ten, but about one magnetic run in fifty ended in another state."}, "notes": ["The moments are spins alone, and a site's is that within a sphere whose radius is about 0.4 of its atom's shortest bond.", "r²SCAN leaves the 4f electron of trivalent Ce at the Fermi level, which can make an insulator a metal. A partly filled 4f shell has several states in r²SCAN, and a calculation can end in one that is up to 0.1 eV per atom above the lowest.", "The moment on Ce is the spin alone, without the orbital moment, which opposes the spin and is usually larger."], "caution": "Some of these results are doubtful; see the notes after them.", "values": {"magnetic_order": "antiferromagnetic", "kind_of_order_is_decided_in_this_method": false, "net_moment_μB_per_formula_unit": 0.0, "site_moments_μB": {"Ce": [1.01, -1.01]}, "list_of_orders": [{"order": "the ground state's order (spins opposed in all of the Ce–Ce pairs at 4.30 Å and none at 7.94 Å)", "energy_meV_per_magnetic_atom": -0.4}, {"order": "spins opposed in all of the Ce–Ce pairs at 4.30 Å and all at 7.94 Å", "energy_meV_per_magnetic_atom": -0.4}, {"order": "spins opposed in 2/3 of the Ce–Ce pairs at 4.30 Å and none at 7.94 Å", "energy_meV_per_magnetic_atom": -0.1}, {"order": "spins opposed in 2/3 of the Ce–Ce pairs at 4.30 Å and all at 7.94 Å", "energy_meV_per_magnetic_atom": -0.1}, {"order": "parallel spins", "energy_meV_per_magnetic_atom": 0}]}, "structure": {"cell": {"a": 7.455, "b": 12.913, "c": 7.945, "beta": 108.25}, "sites": [["K", "2a", 0, 0, 0], ["K", "4g", 0, 0.3316, 0], ["Ce", "4h", 0, 0.1664, 0.5], ["Y", "2d", 0, 0.5, 0.5], ["Se", "4i", 0.2467, 0, 0.7122], ["Se", "8j", 0.2327, 0.3378, 0.7117]], "relaxed_in": "r²SCAN+rVV10", "starting_structure": "a calculated one from the Alexandria database"}, "ground_state": {"method": "r²SCAN+rVV10", "program": "dft", "energy_above_hull_meV_per_atom": 4}, "notes_on_the_results": {"notes": ["By their coarse meshes of k-points, the list's energies can be several meV off.", "The lowest orders that were compared lie within 1 meV per magnetic atom of each other, so in this method the crystal would order only below about 10 K, if at all, unless other pairs of spins couple more strongly.", "The magnetic order is undecided, since the lowest states are too close to rank with confidence. One of them has a net moment of 2.0 μB per formula unit, and the values are for another. Spins are opposed in all of the Ce–Ce pairs at 4.30 Å. The spins form alternating (010) layers, 2.2 to 4.3 Å apart.", "This is the lowest state found from 13 collinear starts. The list's distances and energies, per Ce, are from rougher runs with fewer k-points, on the structure relaxed from parallel spins. With the full k-points, and relaxed only where that promised a gain, this state lies 0.4 meV per Ce below parallel spins. Relaxing this order promised next to no gain, so its structure is the one to which the parallel start relaxed. The gap depends on the order: in r²SCAN+rVV10 and on the same k-points, another state, with a net moment of 2.0 μB per formula unit, has a gap that is 0.09 eV narrower. The list leaves out further states, from −0.1 up.", "Beside the open 4f shell of trivalent Ce, the gap in r²SCAN+rVV10 usually opens at the 4f levels, and one of this size was typically a third of HSE06's in our tests."]}}